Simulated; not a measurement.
{"formula": "Sr2NBr", "space_group": "R-3m", "property": "surface energy and band edges", "of": {"face": "(1 0 -1 4)", "termination": "Sr, with NBr at 0.26 Å beneath it as cut"}, "method": {"name": "r²SCAN on a slab, with HSE06 for the band edges that are marked so", "program": "dft", "known_error": "In our tests on ten faces, ionisation energies were on average 0.4 eV off in HSE06 and 0.8 in r²SCAN, and up to 1.1 and 1.7 too low (MgO), and seven faces' affinities 0.3 and 0.4 eV off on average, and up to 0.9 and 1.2; the surface energy is untested."}, "notes": ["The band edges are the crystal's own, and leave out the face's states in the gap.", "The cut breaks 5.9 Sr–Br (3.26 Å) and 5.9 Sr–N (2.63 Å) bonds per nm², for the two new faces together.", "The slab is bare and stoichiometric. A learned potential (PET-OMat) chose its cut and starting positions, from which r²SCAN relaxed it, with its middle held. A reconstruction may have been missed.", "The remaining notes are on the crystal's structure and ground state.", "The gap in r²SCAN is typically 20 to 30% too narrow, by our tests."], "caution": "Some of these results are doubtful; see the notes after them.", "values": {"surface_energy_J_per_m2": 0.43, "ionisation_energy_eV": 3.24, "electron_affinity_eV": 0.96, "ionisation_energy_hse06_eV": 3.66, "electron_affinity_hse06_eV": 0.78, "gap_at_face_eV": 1.88, "filled_surface_states_above_valence_top_eV": 0.11, "empty_surface_states_below_conduction_bottom_eV": 0.29, "tensile_surface_stress_averaged_over_directions_N_per_m": 1.0, "outer_atoms_move_out_from_slab_middle_A": {"Sr": -0.11}}, "structure": {"cell": {"a": 3.932, "c": 21.985}, "sites": [["Sr", "6c", 0, 0, 0.2728], ["N", "3a", 0, 0, 0], ["Br", "3b", 0, 0, 0.5]], "relaxed_in": "r²SCAN", "starting_structure": "a measured one from the Crystallography Open Database", "slab": {"atoms": 28, "thickness_A": 20.3, "surface_cell": {"a": 3.93, "b": 8.62, "gamma": 90.0}}}, "ground_state": {"method": "r²SCAN", "program": "dft", "energy_above_hull_meV_per_atom": 0, "magnetic_order": "none"}, "notes_on_the_results": {"notes": ["The lowest of the face's empty states lies only 1.25 eV under the vacuum level, and so may reach well outside the face."]}, "run_times": {"this_property": ["The learned potential PET-OMat, first guess at the structure, which DFT may not use (4 atoms): 10 s on 4 vCPUs (AMD EPYC).", "The learned potential PET-OMat, screening and relaxations of candidate slabs, 3 runs (at most 128 atoms): from 19 s (1 face) to 2.1 min (13 faces) on 16 vCPUs (AMD EPYC), summing to 3.1 min.", "r²SCAN relaxation in a fixed cell, 6 runs (cell with vacuum): from 8 s (16 atoms, 15 k-points, 4 steps) to 43 s (56 atoms, 9 k-points, 5 steps) on 16 vCPUs (AMD EPYC), summing to 2.1 min.", "r²SCAN single point, 8 runs: from 9 s (4 atoms, 162 k-points) to 35 s (24 atoms, 18 k-points, cell with vacuum) on 4 vCPUs (AMD EPYC), summing to 2.4 min.", "r²SCAN single point, 4 runs (cell with vacuum): from 14 s (28 atoms, 18 k-points) to 27 s (56 atoms, 9 k-points) on 16 vCPUs (AMD EPYC), summing to 75 s.", "r²SCAN single point with band energies, 3 runs (cell with vacuum): from 23 s (24 atoms, 18 k-points, bands at 26 k-points) to 64 s (56 atoms, 9 k-points, bands at 20 k-points) on 16 vCPUs (AMD EPYC), summing to 2.0 min.", "r²SCAN single point with band energies, 2 runs (4 atoms, bands at 1 k-point): 4 s (108 k-points) and 4 s (81 k-points) on 4 vCPUs (AMD EPYC).", "HSE06 single point, 4 runs: from 9 s (4 atoms, 108 k-points) to 56 s (40 atoms, 4 k-points, cell with vacuum) on 16 vCPUs (AMD EPYC), summing to 1.9 min.", "Together these used 2.9 vCPU-hours.", "These runs were for 3 cuts of its faces together."]}}